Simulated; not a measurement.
{"formula": "Dy2CF2", "space_group": "P-3m1", "property": "effective masses", "method": {"name": "r²SCAN without spin–orbit coupling or phonons, as the bare bands' conductivity masses, averaged over each edge's carriers at 300 K", "program": "Our DFT code and BoltzTraP2 26.3.1", "known_error": "We have no test with 4f electrons in the core, and in our tests against HSE06 with spin–orbit coupling, r²SCAN's mean masses were 8% off for the electrons of 12 semiconductors and 13% off for the holes of nine, which were mostly too light."}, "notes": ["A carrier's mass is the harmonic mean over directions.", "The distance to the next band is the least at one k-point, among the states within 0.1 eV of the edge.", "Real 4f levels, which are left out, can lie within the gap, and then take the place of a band edge.", "The remaining notes are on the crystal's structure and ground state.", "Dy is calculated as trivalent, with its 4f electrons held in the core, so their moment and levels are left out. Its PAW file is pslibrary's, regenerated with an added f projector that was set by agreement with VASP.", "The gap in r²SCAN is typically 20 to 30% too narrow, by our tests."], "values": {"electron_mass_mₑ": 0.54, "electron_masses_by_direction_mₑ": {"in the ab plane": 0.46, "along c": 0.85}, "electron_density_of_states_mass_mₑ": 1.3, "effective_density_of_conduction_states_at_300_K_per_cm3": 3.9e+19, "conduction_bottom_at": "M", "distance_to_the_next_conduction_band_eV": 3.04, "hole_mass_mₑ": 2.3, "hole_masses_by_direction_mₑ": {"in the ab plane": 1.6, "along c": 15}, "hole_density_of_states_mass_mₑ": 8.1, "effective_density_of_valence_states_at_300_K_per_cm3": 5.8e+20, "valence_top_at": "A", "distance_to_the_next_valence_band_eV": 0.0}, "structure": {"cell": {"a": 3.658, "c": 6.288}, "sites": [["Dy", "2d", "1/3", "2/3", 0.215], ["C", "1a", 0, 0, 0], ["F", "2d", "1/3", "2/3", 0.6122]], "relaxed_in": "r²SCAN", "starting_structure": "a calculated one, made by putting other elements into a structure from the Materials Project or the Crystallography Open Database and relaxing it with the learned potential PET-OMat"}, "ground_state": {"method": "r²SCAN", "program": "our DFT code", "energy_above_hull_meV_per_atom": 0, "magnetic_order_without_4f_moments": "none"}, "notes_on_the_results": {"notes": ["Two bands meet at the valence top, to within 5 meV."]}, "run_times": {"this_property": ["Our DFT code, r²SCAN single point with band energies, 6 runs (5 atoms, 196 k-points): from 6 s (bands at 1 k-point) to 12 s (bands at 320 k-points) on 4 vCPUs (Intel Xeon), summing to 59 s.", "BoltzTraP2, band interpolation and Boltzmann transport (5 atoms, 3 bands, 586 irreducible k-points): 13 s on 4 vCPUs (Intel Xeon).", "Together these used 4.8 vCPU-minutes."]}}